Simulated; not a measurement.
{"formula": "K2SrHfH8", "space_group": "I-4", "property": "spin–orbit splittings at the band edges", "method": {"name": "r²SCAN with spin–orbit coupling", "program": "dft", "known_error": "In our tests on 11 semiconductors with no atom heavier than tellurium, r²SCAN's split-off energies were typically 5% under the measured ones (in Carrier and Wei, arXiv:cond-mat/0403409), while its gaps are usually too narrow, and its spin splittings have had only one test against measurement (Sakano et al., arXiv:1205.3005)."}, "notes": ["The bands, and so the gap, were made self-consistent with spin–orbit coupling, with no atom moved.", "Coordinates of k are in the reciprocal axes of the conventional cell.", "The remaining notes are on the crystal's structure and ground state.", "The gap in r²SCAN is typically 20 to 30% too narrow, by our tests."], "structure": {"cell": {"a": 6.203, "c": 8.895}, "sites": [["K", "2a", 0, 0, 0], ["K", "2c", 0, 0.5, 0.25], ["Sr", "2b", 0, 0, 0.5], ["Hf", "2d", 0, 0.5, 0.75], ["H", "8g", 0.1233, 0.3707, 0.5688], ["H", "8g", 0.1664, 0.7642, 0.6945]], "relaxed_in": "r²SCAN", "starting_structure": "a calculated one, made by putting other elements into a structure from the Materials Project or the Crystallography Open Database and relaxing it with the learned potential PET-OMat"}, "values": {"r²SCAN_gap_without_the_coupling_eV": 2.59, "r²SCAN_gap_with_the_coupling_eV": 2.59, "valence_top_at": "near k = (0.42, 0.54, 0.04)", "conduction_bottom_at": "zone-boundary point k = (0, 0, 1)", "valence_spin_splitting_meV": 9, "valence_spin_splitting_coefficient_α_eV_Å": 0.08, "conduction_spin_splitting_meV": 0, "conduction_spin_splitting_coefficient_α_eV_Å": "under 0.05"}, "ground_state": {"method": "r²SCAN", "program": "dft", "energy_above_hull_meV_per_atom": 58, "magnetic_order": "none"}, "notes_on_the_results": {"notes": ["Without the coupling, neither edge is a threefold level that lies clear of the other bands, so no split-off energy is given.", "Spins at the valence edge: the band's two branches lie 8.5 meV apart. The edge lies 0.099 Å⁻¹ from the zone-boundary point k = (0.5, 0.5, 0), where time reversal makes them meet, and 2.2 meV higher than the band there. Near that point they part by 2αk, with a linear coefficient α of 0.08 eV Å roughly along [0 1 0], 0.06 along [0 0 1], and under 0.05 at right angles to both. The spins point towards the point or away from it, in a radial pattern, one way where k lies roughly along [1 1 0] and the other way where it lies across that. Their component along any one axis makes up at most 54% of their squared length, with each direction of k weighted by its splitting squared. The points that are equivalent to it, or nearly, have other axes, and over them all the share is 35%. Rashba's pattern makes up 8% of the spins' squared length, with the same weights.", "Spins at the conduction edge: the band's two branches lie within 1 meV of each other. Near the zone-boundary point k = (0, 0, 1) they have no splitting that is linear in k, or one with a coefficient under 0.05 eV Å. The fit gives about 0.009, which is too small to be resolved here."]}, "run_times": {"this_property": ["r²SCAN+SOC single point with band energies (12 atoms, 4×4×4 k-mesh, with a search for the band edges over many further k-points): 20 s on 16 vCPUs (Intel Xeon)."]}}